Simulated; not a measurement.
{"formula": "PdAu2Bi", "space_group": "P4/mmm", "property": "Mössbauer parameters", "of": {"nucleus": "197Au"}, "method": {"name": "r²SCAN", "program": "dft", "known_error": "Those of linear gold(I) were 11 to 38% too small, and those of square-planar gold(III) up to 1.9 mm/s off, most of all where the measured one is near zero."}, "notes": ["Spin–orbit coupling is left out, which can move the gradients at and beside Au and Bi. In our tests it moved some heavy elements' by next to nothing, and Bi's in Bi₂Se₃ by over half."], "structure": {"cell": {"a": 3.719, "c": 5.702}, "sites": [["Pd", "1a", 0, 0, 0], ["Au", "2h", 0.5, 0.5, 0.2354], ["Bi", "1b", 0, 0, 0.5]], "relaxed_in": "r²SCAN", "starting_structure": "a calculated one from the Alexandria database"}, "values": {"sites": {"Au": {"isomer_shift_mm_per_s": null, "quadrupole_splitting_mm_per_s": -1.56, "Vzz_1e21_V_per_m2": -14.7, "asymmetry": 0, "Vzz_axis": "along c (towards a neighbouring Au)"}}}, "ground_state": {"method": "r²SCAN", "program": "dft", "energy_above_hull_meV_per_atom": 129, "magnetic_order": "none"}, "notes_on_the_results": {"notes": ["The parameters are for atoms at rest. Velocities are for the γ ray of 77.3 keV. The splitting has the sign of eQVzz, for the ground level's tabulated quadrupole moment Q of +547 mb (Stone, IAEA, INDC(NDS)-0833, 2021).", "At Au the isomer shift comes out as +1.70 mm/s.", "By Löwdin's projections in the DFT code, Au's d orbitals hold 9.71 electrons, and dxy + dx²−y² − (dxz + dyz)/2 − dz² is +0.02, with z along the axis of Vzz. These counts move charge from anions to cations, so they compare only between sites with like neighbours, and to about 0.03 electron. A positive imbalance makes Vzz more positive, but uneven p orbitals, which aren't counted, often outweigh it.", "The isomer shift is against a source in Pt, from the density at the nucleus by a straight line that is fitted to the measured shifts of 12 sites. It misses those by nearly a fifth of their range, so the shift isn't given as a value."]}, "run_times": {"this_property": ["r²SCAN single point with electric field gradients (4 atoms, 12,348 k-points): 60 s on 4 vCPUs (Intel Xeon).", "r²SCAN single point with electric field gradients on a coarser k-mesh as a check (4 atoms, 4,840 k-points): 25 s on 4 vCPUs (Intel Xeon).", "r²SCAN single point (4 atoms, 2,592 k-points): 11 s on 4 vCPUs (AMD EPYC).", "Together these used 6.4 vCPU-minutes."]}}